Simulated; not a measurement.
{"formula": "PbTa2V2O11", "space_group": "R-3m", "property": "phonon spectrum", "method": {"name": "harmonic phonons by finite displacements in r²SCAN", "program": "Our DFT code for the forces and phonopy 4.13 for the interpolation, with our own scripts for the force constants and sums", "known_error": "In our tests of r²SCAN, 11 of 136 crystals with a measured structure had an imaginary mode, and in 7 crystals whose lowest mode was at 20i to 73i cm⁻¹, VASP's lay within 9 cm⁻¹ of it."}, "notes": ["The force constants are from frozen waves at 4 distinct wavevectors, on a superlattice that is at least 11 Å across.", "The LO–TO splitting is from Born charges and ε∞ found by perturbation theory in our DFT code with r²SCAN.", "The optical frequencies at Γ are without the shift of the longitudinal modes.", "The zone's boundary is listed only where a wave doubles the cell.", "The dispersion's lines are in the reciprocal axes of the conventional cell, and run from Γ up to the wave that doubles the primitive cell. A point with * is interpolated, which is least sure for the lowest branches, and can make a real mode imaginary. At ζ = 0 the longitudinal modes have their shift for that direction.", "A negative frequency is an imaginary one.", "Wavevectors q are in the reciprocal axes of the conventional cell.", "The vibrations are calculated without spin–orbit coupling, which can shift them with such heavy atoms.", "The remaining notes are on the crystal's structure and ground state.", "In our tests on thirteen oxides of pentavalent V, the gap in r²SCAN was from 13% narrower than the measured one to 30% wider, and more often wider.", "With spin–orbit coupling a gap in r²SCAN is usually too narrow, so it needn't be nearer the real one than the gap without."], "caution": "Some of these results are doubtful; see the notes after them.", "values": {"has_imaginary_modes": true, "most_imaginary_frequency_cm-1": -60, "most_imaginary_at": "Γ", "highest_frequency_cm-1": 1056, "optical_frequencies_at_gamma_cm-1": [-60, -60, 16, 34, 46, 46, 124, 131, 131, 141, 141, 150, 171, 171, 180, 180, 181, 206, 241, 241, 267, 267, 269, 314, 339, 339, 377, 377, 391, 405, 405, 418, 418, 418, 636, 636, 720, 720, 721, 721, 821, 947, 968, 972, 1043], "highest_longitudinal_frequency_at_gamma_cm-1": 1055, "frequencies_at_zone_boundary_cm-1": {"q = (1/2, 0, 1/2)": [-48, -33, 36, 45, 49, 53, 82, 124, 131, 133, 150, 154, 177, 180, 180, 194, 200, 208, 211, 230, 238, 248, 265, 271, 273, 284, 289, 294, 311, 341, 363, 371, 388, 403, 408, 411, 425, 640, 712, 722, 733, 735, 861, 868, 959, 961, 1012, 1025], "q = (0, 0, 3/2)": [-29, -29, 18, 29, 29, 65, 65, 73, 92, 115, 115, 124, 130, 130, 150, 156, 156, 176, 199, 199, 240, 240, 240, 270, 270, 271, 334, 334, 380, 380, 382, 396, 404, 404, 417, 419, 419, 636, 636, 716, 716, 725, 725, 934, 944, 971, 987, 1056], "q = (0, 1/2, 1)": [-29, 18, 24, 26, 60, 79, 88, 115, 127, 142, 145, 146, 165, 168, 186, 189, 199, 212, 225, 236, 245, 246, 267, 273, 274, 277, 295, 302, 309, 336, 354, 359, 399, 399, 407, 412, 430, 640, 700, 719, 736, 743, 856, 876, 957, 962, 1000, 1034]}, "dispersion_cm-1": {"(ζ, 0, 0)": {"ζ = 0": [-60, -57, 0, 0, 0, 16, 34, 46, 49, 124, 131, 131, 141, 150, 160, 171, 180, 180, 181, 206, 241, 241, 242, 267, 269, 308, 314, 339, 339, 377, 378, 391, 405, 405, 418, 418, 418, 635, 698, 720, 720, 721, 821, 938, 947, 968, 972, 1043], "ζ = 3/4*": [-46, 25, 32, 37, 44, 51, 82, 109, 111, 122, 142, 143, 157, 162, 170, 174, 178, 187, 207, 207, 225, 245, 258, 260, 266, 296, 304, 317, 344, 360, 365, 384, 393, 402, 415, 418, 425, 638, 699, 718, 730, 740, 794, 907, 960, 963, 989, 1043], "ζ = 3/2": [-29, 18, 24, 26, 60, 79, 88, 115, 127, 142, 145, 146, 165, 168, 186, 189, 199, 212, 225, 236, 245, 246, 267, 273, 274, 277, 295, 302, 309, 336, 354, 359, 399, 399, 407, 412, 430, 640, 700, 719, 736, 743, 856, 876, 957, 962, 1000, 1034]}, "(ζ, ζ, 0)": {"ζ = 0": [-60, -57, 0, 0, 0, 16, 34, 46, 49, 124, 131, 131, 141, 150, 160, 171, 180, 180, 181, 206, 241, 241, 242, 267, 269, 308, 314, 339, 339, 377, 378, 391, 405, 405, 418, 418, 418, 635, 698, 720, 720, 721, 821, 938, 947, 968, 972, 1043], "ζ = 1/3*": [-33, -10, 13, 53, 76, 103, 115, 123, 139, 145, 150, 162, 173, 179, 187, 189, 197, 213, 214, 218, 254, 260, 263, 264, 266, 269, 296, 305, 320, 336, 349, 351, 385, 397, 410, 410, 432, 643, 708, 713, 735, 739, 865, 873, 959, 960, 1010, 1021], "ζ = 1/2": [-29, 18, 24, 26, 60, 79, 88, 115, 127, 142, 145, 146, 165, 168, 186, 189, 199, 212, 225, 236, 245, 246, 267, 273, 274, 277, 295, 302, 309, 336, 354, 359, 399, 399, 407, 412, 430, 640, 700, 719, 736, 743, 856, 876, 957, 962, 1000, 1034]}, "(0, 0, ζ)": {"ζ = 0": [-60, -60, 0, 0, 0, 16, 46, 46, 114, 124, 131, 131, 141, 141, 150, 171, 171, 180, 180, 181, 241, 241, 241, 267, 267, 269, 339, 339, 377, 377, 381, 395, 405, 405, 418, 418, 418, 635, 635, 720, 720, 721, 721, 931, 947, 972, 987, 1055], "ζ = 3/4*": [-48, -48, 17, 21, 21, 44, 54, 54, 107, 124, 124, 124, 137, 137, 150, 160, 160, 178, 193, 193, 240, 240, 241, 268, 268, 270, 337, 337, 378, 378, 381, 396, 405, 405, 418, 418, 418, 636, 636, 717, 717, 724, 724, 933, 945, 971, 987, 1056], "ζ = 3/2": [-29, -29, 18, 29, 29, 65, 65, 73, 92, 115, 115, 124, 130, 130, 150, 156, 156, 176, 199, 199, 240, 240, 240, 270, 270, 271, 334, 334, 380, 380, 382, 396, 404, 404, 417, 419, 419, 636, 636, 716, 716, 725, 725, 934, 944, 971, 987, 1056]}}, "density_of_states": {"bin_width_cm-1": 100, "percent_of_modes": [12, 21, 19, 13, 8, 0, 3, 8, 3, 6, 3], "percent_imaginary": 3.5}, "mean_frequency_cm-1": null, "zero_point_energy_meV_per_atom": null, "vibrational_entropy_J_per_K_mol_atoms": null, "isochoric_heat_capacity_J_per_K_mol_atoms": null}, "structure": {"cell": {"a": 5.558, "c": 27.06}, "sites": [["Pb", "3a", 0, 0, 0], ["Ta", "6c", 0, 0, 0.1292], ["V", "6c", 0, 0, 0.3933], ["O", "6c", 0, 0, 0.3331], ["O", "9d", 0.5, 0, 0.5], ["O", "18h", 0.1609, 0.8391, 0.0793]], "relaxed_in": "r²SCAN", "starting_structure": "a calculated one from the Open Quantum Materials Database"}, "ground_state": {"method": "r²SCAN", "program": "our DFT code", "energy_above_hull_meV_per_atom": 12, "magnetic_order": "none"}, "notes_on_the_results": {"notes": ["There are imaginary modes at 4 of the 4 wavevectors that were calculated. The lowest calculated mode is 60i cm⁻¹ at Γ. It has 65% of its kinetic energy on O and 29% on Pb. O moves furthest. So the crystal would distort at 0 K, unless zero-point motion prevents it. Heat can make such a structure stable, which harmonic phonons can't show.", "The sums over the modes don't count as values, since they need every mode to be real. With every imaginary mode, which is 3.5% of all, taken as a real one of the same size, the sums over the zone give a mean frequency of 361 cm⁻¹, a zero-point energy of 67.2 meV per atom, and at 298 K an entropy of 24.4 and a heat capacity of 18.9 J/(K·mol of atoms). The lowest gap in the spectrum runs from 433 to 635 cm⁻¹."]}, "run_times": {"this_property": ["Our DFT code, r²SCAN single point (16 atoms, 128 k-points): 14 s on 4 vCPUs (AMD EPYC).", "Our DFT code, r²SCAN single point, 54 runs: from 10 s (16 atoms, 128 k-points) to 1.7 min (32 atoms, 64 k-points) on 16 vCPUs, summing to 22 min.", "Our DFT code, r²SCAN DFPT permittivity and Born charges with their ground state (16 atoms, 32 k-points, further k-points of its own for the field's response): 15 s on 16 vCPUs (AMD EPYC).", "phonopy, phonon spectrum and thermal properties from given force constants (16 atoms): 13 s on 4 vCPUs (Intel Xeon).", "phonopy, phonon density of states from given force constants (16 atoms): 5 s on 4 vCPUs (Intel Xeon).", "phonopy, phonon dispersion from given force constants (16 atoms): 2 s on 4 vCPUs (Intel Xeon).", "Together these used 6.1 vCPU-hours."]}}